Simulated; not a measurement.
{"formula": "CaMgSi", "space_group": "Pnma", "property": "relaxed structure and formation energy", "method": {"name": "r²SCAN", "program": "dft", "known_error": "On alloys and other crystals with few anions or none in our tests, it missed measured formation enthalpies by 0.05 eV per atom and volumes by 1.5% on average."}, "notes": ["A learned potential took the relaxation's first steps, and DFT finished it. No distortion of lower symmetry was looked for, except any that an order of spins or orbitals brings, so the crystal may be unstable against one.", "The hull is built from a list of measured and predicted phases of these elements, in the same method. Most of those were relaxed by a learned potential and then loosely by DFT, which in a few left the potential's cell as it was.", "The formation energy is relative to fcc Ca, hcp Mg and diamond Si."], "caution": "Some of these results are doubtful; see the notes after them.", "structure": {"cell": {"a": 7.472, "b": 4.425, "c": 8.275}, "sites": [["Ca", "4c", 0.0188, 0.25, 0.181], ["Mg", "4c", 0.1434, 0.25, 0.5638], ["Si", "4c", 0.2709, 0.25, 0.886]], "relaxed_in": "r²SCAN", "before_relaxation": {"source": "a measured one from the Crystallography Open Database", "space_group": "Pnma", "cell": {"a": 7.475, "b": 4.427, "c": 8.315}, "sites": [["Ca", "4c", 0.0194, 0.25, 0.1808], ["Mg", "4c", 0.1442, 0.25, 0.5638], ["Si", "4c", 0.2707, 0.25, 0.8856]]}}, "values": {"formation_energy_eV_per_atom": -0.503, "energy_above_hull_meV_per_atom": 0, "cohesive_energy_eV_per_atom": 3.32, "band_gap_eV": 0.16, "gap_is_direct": false, "least_direct_gap_eV": 0.18, "density_g_per_cm3": 2.24, "volume_Å3_per_atom": 22.8, "magnetic_order": "none", "dimensions_of_bonding": 3, "is_polar": false, "nearest_neighbours_Å": {"Mg–Si": 2.73, "Ca–Si": 3.08}, "neighbours": {"Ca": "5 Si (1 at 3.08, 2 at 3.14 and 2 at 3.20 Å), 6 Mg at 3.29 to 3.49 Å and 2 Ca at 3.74 Å", "Mg": "4 Si (2 at 2.73, 1 at 2.81 and 1 at 2.83 Å), 2 Mg at 3.26 Å and 6 Ca at 3.29 to 3.49 Å", "Si": "4 Mg (2 at 2.73, 1 at 2.81 and 1 at 2.83 Å) and 5 Ca (1 at 3.08, 2 at 3.14 and 2 at 3.20 Å)"}, "lowest_mixture_of_other_formulas": [{"formula": "Ca3Mg4Si4", "space_group": "Immm", "share_of_atoms": 0.611, "formation_energy_eV_per_atom": -0.426, "structure_is_from": "Alexandria"}, {"formula": "Ca11Mg2Si10", "space_group": "C2/m", "share_of_atoms": 0.256, "formation_energy_eV_per_atom": -0.569, "structure_is_by_analogy": true}, {"formula": "CaMg2", "space_group": "P6_3/mmc", "share_of_atoms": 0.133, "formation_energy_eV_per_atom": -0.131, "structure_is_from": "the Materials Project"}], "energy_above_that_mixture_meV_per_atom": -80}, "measured": ["Measured at an unlisted temperature: a = 7.475 Å, b = 4.427 Å and c = 8.315 Å (Whalen et al., Chemistry of Materials, 2010; COD 4000954). The relaxed volume is 0.6% smaller. In the measured cell, the relaxed fractional coordinates put every atom within 0.01 Å of its measured place.", "Measured: band gap 0.26 eV (photoemission).", "Measured: volume 22.68 Å³/atom (100 K, diffraction)."], "notes_on_the_results": {"notes": ["With a gap as narrow as this crystal's, r²SCAN can put the wrong valley lowest, as it does in Ge.", "Learned potentials relaxed some other structures of this formula and put them higher, and DFT didn't calculate them, so one may still be lower. The nearest are in space groups P4/nmm and P6_3/mmc, and are estimated to lie about 20 and 100 meV per atom higher.", "The relaxed crystal is itself among the listed phases, one from the Materials Project, and the Materials Project or the COD lists a sample in its space group.", "No moments survive from a start with parallel spins.", "The band gap is indirect, from Γ to the zone-boundary point k = (0, 0.5, 0.5). The least direct gap lies at Γ. Here k is in the reciprocal axes of the conventional cell.", "In r²SCAN, a gap as narrow as this crystal's is often half the real one, or less."]}, "run_times": {"relaxation_and_ground_state": ["r²SCAN single point, 4 runs (12 atoms): from 5 s (54 k-points, light settings) to 27 s (45 k-points, spin-polarised) on 4 vCPUs (Intel Xeon), summing to 64 s.", "r²SCAN relaxation (12 atoms, 72 k-points, 4 steps): 7 s on 16 vCPUs (AMD EPYC).", "r²SCAN single point with band energies (12 atoms, 90 k-points, bands at 120 k-points): 5 s on 16 vCPUs (AMD EPYC).", "r²SCAN single point with band energies (12 atoms, 90 k-points, bands at 32 k-points): 16 s on 4 vCPUs (Intel Xeon).", "Together these used 8.5 vCPU-minutes."]}}